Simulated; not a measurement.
{"property": "core-level binding energies and their shifts (XPS)", "surface": "Si₀.₅Ge₀.₅(100)-(2×1), with one H on each dimer atom", "species": "Hhfac (hexafluoroacetylacetone (enol)), after a reaction on the surface. It has become C5H3F6O2 (with H from the slab, bonded to the surface's Si). Within the slab 1 Si–H bond opened.", "structure_from": "r²SCAN+rVV10 in our DFT code relaxed it, after a search with a learned potential. That search was for the whole adsorbate and met this product on the way, so other products may lie lower, and the barrier to it wasn't calculated. In that functional it lies at -1.69 eV from the clean slab and the free adsorbate.", "series": ["Core levels of the products of the adsorption of the β-diketones on Si₀.₅Ge₀.₅(100)-(2×1), with one H on each dimer atom, changing the end groups", "Core levels of the products of the adsorption of Hhfac on H-ended (100) faces, changing the semiconductor", "Core levels of the products of the adsorption of Hhfac on Si₀.₅Ge₀.₅(100), changing how the surface is ended"], "slab": "The slab was cut from the bulk crystal, with 7 atomic layers and an H-capped back. The lowest 2 layers and their H are held. Here its cell has 28 Si, 28 Ge, 26 H, 2 O, 5 C and 6 F in all, on 1.22 nm², which makes 0.82 of the added species per nm². The alloy is one random arrangement, with each layer half Ge and every dimer Si–Ge, whereas Ge gathers at a real face.", "definition": "A binding energy is the energy that takes one electron out of that atom's core shell, with the other electrons relaxed and the nuclei held, as in the main line of an X-ray photoelectron spectrum (XPS). It counts from the clean face's vacuum level, with the substrate's own lines held where they are on the clean face, as spectra are aligned in practice. A measured spectrum counts from the sample's Fermi level, and so lies several eV lower, so it's the distances between the lines here, the substrate's included, that compare with one. A shift is this line less the other, so that a positive one is a higher binding energy. Its initial-state part is the change in the depth of the shell's Kohn–Sham level without a hole, and its final-state part is the rest, which is negative where the hole is better screened. Satellites, multiplets and vibrations are left out.", "method": "Plane-wave PAW DFT in VASP 6.6.1, in r²SCAN, HSE06 and PBEsol, all on that one structure, with a cutoff of 450 eV, real-space projectors, Gaussian smearing of 0.05 eV, a shifted 2×2 mesh, and the Coulomb kernel cut off across the vacuum. The PAW files are Si_GW, Ge_d, H, O, C and F. Each energy is the difference of two self-consistent total energies, with and without the hole (ΔSCF). The hole is spherical and has no spin, and the rest of the core is frozen. The runs have no spin. The electron leaves the slab. Our own classical correction turns the thin slab, with a hole in every cell, into a thick solid with one hole. It treats the hole as a charge in a layered dielectric (after Komsa and Pasquarello, Phys. Rev. Lett. 110, 095505, 2013), whose permittivity is the slab's own answer to a field in r²SCAN. With a hole the bands' fillings are held, with few or no empty bands, so VASP's warnings of too few bands and of their order are expected. The energy is minimised until a step gains under 3 meV, or for at most 16 steps (twice, if those still gain over 30), in PBEsol from the ground state's orbitals, and then in each other functional from the last one's. That aims at the state which grows out of the ground state, though where the hole pulls an empty level down, electrons can drift into it. Ge's 3d shell is in the valence, so a hole in its 3p shell stands in for one in 3d. HSE06 took one point of that mesh, plus r²SCAN's change from there to the whole mesh. Charges are Bader's, from critic2, and count the hole's own. They're only a rough guide to a shift, since a hole makes its atom's basin swell, and the border between two atoms of one element moves easily. So a species' gain of Bader electrons overstates what the hole draws from the slab, most of all where its atom is bonded to the surface. A bond here is a distance within about 0.4 Å of the sum of two covalent radii.", "scale": "The calculation gives only differences, so each functional is made to match one measured line of each element, which no shift depends on: O 1s at 539.9 eV in H2O gas (as given by Ozaki et al., 2016); F 1s at 694.31 eV in HF gas (as given by Beach, 1985); C 1s at 290.84 eV in CH4 gas (as given by Wang and Chong, 2025); Si 2p3/2 at 107.1 eV in SiH4 gas (our estimate from the 107.3 eV that Ozaki et al., 2016 give for Si 2p, which we take for the doublet's centre); Ge 3d5/2 at 36.85 eV in GeH4 gas (our estimate from the unresolved doublet's 36.9 eV in Perry and Jolly, 1973, on a later calibration).", "known_errors": "Our lab check was on bare and ended faces of Si, Ge, diamond and SiC, small organic molecules on Si and Ge, and bare III–V faces. r²SCAN missed 31 measured shifts between two lines of one element in one sample by 0.12 eV on average, or 25% of their mean size (HSE06 by 0.12 eV and PBEsol by 0.14 eV), and by 0.6 at most, and had the right sign in 24 of the 25 of 0.2 eV or more. It missed 6 distances between lines of unlike elements by 0.17 eV on average, or 0.06% (HSE06 by 0.16 eV and PBEsol by 0.24 eV), and by 0.3 at most. In a change of those from one species or surface to another it missed by 0.23 eV, or 25% of the changes' mean size. That met our own marks. It had no case like this one, with such a species on this sort of substrate, so these values' errors may be larger. On the molecules by which we chose the PAW files, r²SCAN's shifts differed on average from those of all-electron PySCF, whose whole core relaxes, by 0.03 eV for O (2%; 8 molecules; 0.05 eV in the final-state part alone), 0.03 eV for F (3%; 8 molecules; 0.01 eV in the final-state part alone), 0.05 eV for C (1%; 10 molecules; 0.03 eV in the final-state part alone), 0.18 eV for Si (7%; 6 molecules; 0.11 eV in the final-state part alone) and 0.04 eV for Ge (1%; 5 molecules; 0.10 eV in the final-state part alone). In tests on a few insulators and semiconductors, a line moved by 0.03 eV on average and 0.16 at most with the holes twice as far apart, at the same coverage (21 holes, in PBEsol); by 0.03 eV on average and 0.10 at most with a thicker slab (9 holes, in PBEsol); by 0.01 eV on average and 0.08 at most with a finer k-mesh (15 holes, in PBEsol); by 0.03 eV on average and 0.13 at most with a cutoff of 600 eV and exact projectors (9 holes, in r²SCAN). Between our thin slabs of one compound, the distance of the substrate's own lines from each other varies by up to about 0.4 eV (0.7 in SrTiO₃). No shift of a surface species from a free molecule was checked against measurements, and such a one also has the error of the face's vacuum level. The lines are for this coverage, and include the field of the species in the other cells. In three PBEsol tests outside metals, a quarter of the coverage moved a line by 0.14 to 0.37 eV, or 14 to 27% of the species' change to the vacuum level. A line also depends on its structure: bonds 0.02 Å shorter moved one molecule's Hf 4f by 0.22 eV.", "substrate": {"about": "Its own lines are of a hole on one atom near the clean slab's middle, which is only 4 Å under its outermost atoms, moved by their initial-state shifts to the mean of that element's atoms there.", "binding_energy_eV": {"Si 2p3/2": {"r²SCAN": 103.95, "HSE06": 104.0, "PBEsol": 104.08}, "Ge 3d5/2": {"r²SCAN": 33.63, "HSE06": 33.68, "PBEsol": 33.69}}, "standard_deviation_of_those_atoms'_levels_in_r²SCAN_eV": {"Si": 0.18, "Ge": 0.12}, "electronic_permittivity_in_the_slab's_middle_in_r²SCAN": 12.3, "change_of_the_vacuum_level_from_the_clean_face's_in_r²SCAN_eV": 0.72}, "lines": [{"line": "O 1s", "atom": "O1", "which_is": "O in C5H3F6O2, bonded to C, and to Si of the surface", "atoms_like_it_with_itself": 1, "bond_lengths_ang": {"C": [1.42], "surface Si": [1.68]}, "hydrogen_bonds": ["accepted from O, 1.83 Å from the H"], "height_over_the_clean_face's_outermost_heavy_atom_ang": 1.5, "binding_energy_eV": {"r²SCAN": 537.02, "HSE06": 536.98, "PBEsol": 537.05}, "shifts": [{"from": "free Hhfac's O bonded to C", "eV": {"HSE06": -1.93, "PBEsol": -1.9}, "initial-state_part_in_r²SCAN_eV": -0.25, "final-state_part_in_r²SCAN_eV": -1.63}], "in_r²SCAN": {"bader_charge_without_and_with_the_hole_e": [-1.39, -0.82], "species'_gain_of_bader_electrons_with_the_hole": 0.19, "correction_for_the_hole's_images_already_included_eV": 2.71}}, {"line": "F 1s", "atom": "F2", "which_is": "F in C5H3F6O2, bonded to C", "atoms_like_it_with_itself": 6, "bond_lengths_ang": {"C": [1.34]}, "height_over_the_clean_face's_outermost_heavy_atom_ang": 4.6, "binding_energy_eV": {"r²SCAN": 692.79, "HSE06": 692.79, "PBEsol": 692.74}, "shifts": [{"from": "free Hhfac's F bonded to C (the mean of 6 such atoms, at 694.49 eV in r²SCAN, which lie from 694.41 to 694.63)", "eV": {"r²SCAN": -1.7, "HSE06": -1.74, "PBEsol": -1.71}, "initial-state_part_in_r²SCAN_eV": -0.82, "final-state_part_in_r²SCAN_eV": -0.88}], "in_r²SCAN": {"bader_charge_without_and_with_the_hole_e": [-0.67, 0.07], "species'_gain_of_bader_electrons_with_the_hole": 0.07, "range_of_the_like_atoms'_initial-state_shifts_from_this_one_eV": [-0.19, 0.24], "correction_for_the_hole's_images_already_included_eV": 3.37}}, {"line": "C 1s", "atom": "C3", "which_is": "C in C5H3F6O2, bonded to H, O and 2 C", "atoms_like_it_with_itself": 1, "bond_lengths_ang": {"H": [1.1], "O": [1.42], "C": [1.49, 1.53]}, "height_over_the_clean_face's_outermost_heavy_atom_ang": 2.1, "binding_energy_eV": {"r²SCAN": 291.97, "HSE06": 292.08, "PBEsol": 291.87}, "shifts": [{"from": "free Hhfac's C bonded to O and 2 C (the one at 294.47 eV in r²SCAN, 1.23, 1.43 and 1.54 Å from its heavy neighbours)", "eV": {"r²SCAN": -2.49, "HSE06": -2.65, "PBEsol": -2.49}, "initial-state_part_in_r²SCAN_eV": -0.98, "final-state_part_in_r²SCAN_eV": -1.51}], "in_r²SCAN": {"bader_charge_without_and_with_the_hole_e": [0.52, -0.53], "species'_gain_of_bader_electrons_with_the_hole": 0.17, "correction_for_the_hole's_images_already_included_eV": 2.85}}, {"line": "O 1s", "atom": "O4", "which_is": "O in C5H3F6O2, bonded to H and C", "atoms_like_it_with_itself": 1, "bond_lengths_ang": {"H": [0.97], "C": [1.34]}, "hydrogen_bonds": ["donated to O, 1.83 Å from the H"], "height_over_the_clean_face's_outermost_heavy_atom_ang": 3.4, "binding_energy_eV": {"r²SCAN": 538.15, "HSE06": 538.11, "PBEsol": 538.08}, "shifts": [{"from": "free Hhfac's O bonded to H and C", "eV": {"r²SCAN": -2.29, "HSE06": -2.31, "PBEsol": -2.32}, "initial-state_part_in_r²SCAN_eV": -1.21, "final-state_part_in_r²SCAN_eV": -1.08}], "in_r²SCAN": {"bader_charge_without_and_with_the_hole_e": [-1.2, -0.71], "species'_gain_of_bader_electrons_with_the_hole": 0.1, "correction_for_the_hole's_images_already_included_eV": 3.07}}, {"line": "C 1s", "atom": "C5", "which_is": "C in C5H3F6O2, bonded to 3 F and C", "atoms_like_it_with_itself": 2, "bond_lengths_ang": {"F": [1.34, 1.34, 1.35], "C": [1.51]}, "height_over_the_clean_face's_outermost_heavy_atom_ang": 4.4, "binding_energy_eV": {"r²SCAN": 297.02, "HSE06": 297.25, "PBEsol": 296.79}, "shifts": [{"from": "free Hhfac's C bonded to 3 F and C (the one at 299.11 eV in r²SCAN, 1.34, 1.34, 1.34 and 1.52 Å from its heavy neighbours)", "eV": {"HSE06": -2.11, "PBEsol": -2.1}, "initial-state_part_in_r²SCAN_eV": -1.03, "final-state_part_in_r²SCAN_eV": -1.06}], "in_r²SCAN": {"bader_charge_without_and_with_the_hole_e": [1.86, 0.84], "species'_gain_of_bader_electrons_with_the_hole": 0.08, "range_of_the_like_atoms'_initial-state_shifts_from_this_one_eV": [0.0, 0.16], "correction_for_the_hole's_images_already_included_eV": 3.31}}, {"line": "C 1s", "atom": "C6", "which_is": "C in C5H3F6O2, bonded to 2 C and O", "atoms_like_it_with_itself": 1, "bond_lengths_ang": {"C": [1.34, 1.51], "O": [1.34]}, "height_over_the_clean_face's_outermost_heavy_atom_ang": 3.5, "binding_energy_eV": {"r²SCAN": 291.62, "HSE06": 291.72, "PBEsol": 291.56}, "shifts": [{"from": "free Hhfac's C bonded to O and 2 C (the one at 294.33 eV in r²SCAN, 1.31, 1.36 and 1.52 Å from its heavy neighbours)", "eV": {"r²SCAN": -2.71, "HSE06": -2.76, "PBEsol": -2.7}, "initial-state_part_in_r²SCAN_eV": -1.49, "final-state_part_in_r²SCAN_eV": -1.22}], "in_r²SCAN": {"bader_charge_without_and_with_the_hole_e": [0.71, -0.53], "species'_gain_of_bader_electrons_with_the_hole": 0.11, "correction_for_the_hole's_images_already_included_eV": 3.09}}, {"line": "C 1s", "atom": "C7", "which_is": "C in C5H3F6O2, bonded to H and 2 C", "atoms_like_it_with_itself": 1, "bond_lengths_ang": {"H": [1.08], "C": [1.34, 1.49]}, "height_over_the_clean_face's_outermost_heavy_atom_ang": 3.0, "binding_energy_eV": {"r²SCAN": 289.48, "HSE06": 289.54, "PBEsol": 289.49}, "shifts": [{"from": "free Hhfac's C bonded to H and 2 C", "eV": {"r²SCAN": -2.31, "HSE06": -2.29, "PBEsol": -2.32}, "initial-state_part_in_r²SCAN_eV": -0.92, "final-state_part_in_r²SCAN_eV": -1.39}], "in_r²SCAN": {"bader_charge_without_and_with_the_hole_e": [-0.09, -1.23], "species'_gain_of_bader_electrons_with_the_hole": 0.1, "correction_for_the_hole's_images_already_included_eV": 3.09}}, {"line": "Si 2p3/2", "atom": "Si8", "which_is": "surface Si bonded to Si and 2 Ge, and to O of the species", "atoms_like_it_with_itself": 1, "bond_lengths_ang": {"Si": [2.36], "Ge": [2.4, 2.44], "species O": [1.68]}, "height_over_the_clean_face's_outermost_heavy_atom_ang": -0.1, "binding_energy_eV": {"r²SCAN": 104.93, "HSE06": 104.99, "PBEsol": 104.96}, "shifts": [{"from": "the substrate's own line", "eV": {"r²SCAN": 0.98, "HSE06": 0.99, "PBEsol": 0.88}, "initial-state_part_in_r²SCAN_eV": 0.67, "final-state_part_in_r²SCAN_eV": 0.31}], "in_r²SCAN": {"bader_charge_without_and_with_the_hole_e": [0.97, 0.15], "correction_for_the_hole's_images_already_included_eV": 2.4}}], "agreement_of_the_functionals": {"shifts_whose_sign_they_agree_on": 8, "shifts_whose_sign_they_disagree_on": 0, "their_mean_span": "0.06 eV, or 3% of the shifts' mean size"}, "clean_face's_top_atoms'_binding_energies_in_r²SCAN_eV": ["Si bonded to H and 3 Ge, 0.0 Å deep: 104.17", "Si bonded to H, Si and 2 Ge, 0.1 Å deep: 104.14", "Si bonded to H, 2 Si and Ge, 0.1 Å deep: 104.13", "Si bonded to Si and 3 Ge, 1.3 Å deep: 103.95"], "structure": {"about": "In Å, with z along the outward normal. The atoms with lines are numbered, and the rest of the species and the slab's nearest atoms follow.", "cell_ang": [[11.067, 0.0, 0.0], [0.0, 11.067, 0.0], [0.0, 0.0, 25.0]], "atoms": ["O1 0.00 0.00 0.00", "F2 -3.48 -1.85 3.04", "C3 -1.17 0.61 0.52", "O4 -0.18 -1.93 1.83", "C5 -2.22 -2.29 2.90", "C6 -1.40 -1.41 1.99", "C7 -1.91 -0.29 1.45", "Si8 0.28 -0.33 -1.62", "H -1.84 0.94 -0.29", "F -1.67 -2.36 4.12", "F -2.28 -3.54 2.42", "C -0.71 1.90 1.21", "F 0.25 1.67 2.10", "F -0.22 2.77 0.29", "F -1.73 2.51 1.83", "H -2.92 -0.02 1.70", "H 0.30 -1.34 1.22", "Si 1.18 1.48 -2.85", "Ge -1.61 -1.30 -2.74", "Ge 1.99 -2.08 -1.56", "H -3.20 3.17 -0.13", "H 2.36 -2.38 -0.10", "H -3.03 -2.85 -0.13", "H 2.58 2.77 -0.13", "H -0.47 5.74 -0.17", "Ge -3.57 3.51 -1.58", "Si 2.46 0.17 -4.34", "Ge -0.28 -2.60 -4.32"]}, "run_times": ["the ground state of a slab in VASP, in PBEsol and then r²SCAN, with its answer to a field (95 atoms): 1,123 s on 16 vCPUs (AMD EPYC).", "the ground state of a slab in VASP, in PBEsol and then r²SCAN and then HSE06 (95 atoms): 1,506 s on 16 vCPUs (AMD EPYC).", "a core hole of a slab in VASP, in PBEsol and then r²SCAN, 8 runs (95 atoms): 454 to 878 s each on 16 vCPUs (AMD EPYC, Intel Xeon).", "a core hole of a slab in VASP, in PBEsol and then r²SCAN and then HSE06, 8 runs (95 atoms): 739 to 1,513 s each on 16 vCPUs (AMD EPYC)."]}